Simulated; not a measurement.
{"material": "amorphous SiO₂/largely crystalline HfO₂ with an oxide layer of 75% Ho and 25% Gd", "family": "dipole layers between amorphous silica and largely crystalline hafnia", "design": {"dopant": "Ho", "codopant": "Gd", "share": 25}, "added_cations_1e14_per_cm2": {"Gd": 1.81, "Ho": 5.44}, "method": "Learned potentials made this structure. NEP89 quenched the two films, and PET-MAD relaxed them, and then, with every mass set to 25 u, melted the middle of the stack at 5000 K, held it at 3200 K for 4.5 ps, cooled it to 1400 K in 9 ps and then to 100 K, and relaxed it. r²SCAN in VASP at 420 eV (PAW, Γ point, dipole correction) then relaxed it for up to 12 steps, towards 0.12 eV/Å. Atoms tagged 0 stayed where the potentials put them, and those tagged 2 moved as one body. A threshold shift is the vacuum step of a blank, which is the same stack with a layer of HfO₂, less this stack's. The learned potential is poor for open 4f shells, so it melted Y in place of Gd, and only the DFT relaxation tells the two apart. There Gd is trivalent, with its 4f electrons held in the core, so their levels are left out of the gap. The learned potential is poor for open 4f shells, so it melted Y in place of Ho, and only the DFT relaxation tells the two apart. There Ho is trivalent, with its 4f electrons held in the core, so their levels are left out of the gap. Our DFT code has no PAW file of Eu, Gd or Yb with 4f in the core, so VASP calculated these cells. The undoped ones are our DFT code's.", "check_against_measurements": "This method missed its check: for six elements, differences between mean shifts were 0.32 V off, where 0.25 was allowed and predicting no change gives 0.44. That supports a large change's direction, and not its size. The other quantities are unchecked. Measured with Gd alone, in other stacks: about −0.35 V from a cap of unknown dose, though +0.11 V without the gate's silicon overlayer (Caraveo-Frescas et al., Applied Physics Letters, 2012). No measured shift was compared for Ho.", "limits": "There is no silicon channel, gate metal or fixed charge, and the layer was put at the interface by hand. The potentials have no explicit long-range electrostatics. PET-MAD's energies favour large dipoles more than r²SCAN's do, so it probably exaggerates differences between layers. The slab's free faces can set its gap. The melt's height is fixed by an assumed volume for each oxide, which the added thickness mostly repeats.", "note": "This is one small glass. Its step scatters from glass to glass by 0.6 to 1.2 V, depending on the layer, so only the mean of many is a prediction. A state's shares are of its weight inside VASP's PAW spheres, and another division would give other shares.", "caution": "Some of these results are doubtful; see the notes after them.", "zero_of_the_shifts": "The blank only adds HfO₂ to HfO₂, which should shift nothing, yet its vacuum step lies 0.26 ± 0.05 V from that of the stack with no layer, for an unknown cause. So the zero of these shifts is unsure by about that much, and those from the blank were mostly more negative than the measured ones. This layer's mean shift is negative from the blank and positive from the stack with no layer, so the calculation doesn't show which way it moves a threshold.", "threshold_shift_of_all_cells_V": {"mean": -0.245, "standard_error": 0.076, "cells": 127, "mean_from_the_stack_with_no_layer": 0.015}, "r2SCAN": {"vacuum_step_hafnia_less_silica_eV": -2.327, "slab_gap_eV": 3.693, "highest_filled_state_shares": {"O": 0.97, "Si": 0.01, "Hf": 0.0, "Gd": 0.01, "Ho": 0.0}, "lowest_empty_state_shares": {"O": 0.15, "Si": 0.0, "Hf": 0.85, "Gd": 0.0, "Ho": 0.0}, "threshold_shift_V": 0.647, "largest_force_left_eV_per_angstrom": 0.343, "dopants": {"Gd": {"effective_coordination_number": 4.27, "oxygen_bond_angstrom": 2.169, "share_of_its_oxygens_on_Si": 0.88, "share_of_its_oxygens_on_Hf": 0.0}, "Ho": {"effective_coordination_number": 5.0, "oxygen_bond_angstrom": 2.249, "share_of_its_oxygens_on_Si": 0.41, "share_of_its_oxygens_on_Hf": 0.59}}, "Si_O_Si_bridges": 42, "oxygens_on_one_Si": 12, "O_O_bonds": 0}, "structure_from_the_learned_potentials": {"cell_angstrom": [10.5, 10.5, 29.0], "elements": "O O Si O O Si O Si Si O O O Si O O O O O O O O O O Si O O O O O Si Si O Si Si O O O O Si O O O O Si Si O Si Si Si O O Si Si O Si O O O Si O O O Si O Si O O Si O O O Si O O Hf O O O Hf O Hf O O O O O O Hf O O Hf O O O O O Hf O Hf O Hf O Hf O Hf Hf O Hf Hf Hf O Hf O O Hf O O Hf O Hf O Hf O O O O O O O O Hf Hf O Hf O O O O Hf O Hf O O O O O Gd Ho O O Ho Gd O O O O O Ho O O Ho Ho O Ho", "tags": "10111001000001111011110001100110010111100010001010000010110100100001101012122121121112211211112112221122221222212121212211221221111211122221121211111111111111111111", "positions_angstrom": [[7.104, 8.2, 11.428], [4.267, 9.809, 8.656], [1.991, 1.19, 11.542], [0.583, 3.269, 14.14], [0.353, 1.023, 11.468], [1.011, 0.326, 6.609], [6.202, 9.382, 6.736], [7.676, 1.472, 12.98], [4.406, 6.244, 7.077], [1.91, 1.123, 5.507], [3.037, 5.492, 7.468], [6.726, 3.792, 5.048], [10.164, 8.204, 6.496], [1.135, 6.479, 9.8], [8.814, 0.162, 13.037], [2.544, 10.388, 12.439], [8.671, 3.988, 11.097], [7.624, 4.59, 7.466], [2.243, 9.014, 10.278], [4.681, 8.013, 16.577], [2.497, 2.524, 12.292], [2.661, 1.036, 10.071], [8.337, 10.475, 7.726], [10.288, 6.881, 9.037], [7.386, 8.302, 8.775], [1.878, 4.013, 9.23], [8.983, 9.767, 10.505], [5.408, 3.419, 7.33], [9.9, 5.67, 8.031], [1.945, 8.917, 11.89], [5.449, 9.138, 15.69], [10.489, 1.35, 7.314], [3.357, 1.663, 6.034], [1.689, 5.087, 10.454], [8.288, 2.269, 6.394], [0.786, 4.622, 11.69], [3.157, 5.524, 11.06], [2.628, 5.036, 13.589], [8.117, 8.374, 10.231], [9.252, 4.658, 5.544], [2.946, 2.609, 7.315], [0.332, 9.541, 5.883], [4.203, 9.419, 14.624], [2.288, 4.052, 7.643], [7.985, 3.82, 6.076], [8.599, 2.178, 9.03], [7.853, 2.909, 10.297], [4.647, 9.438, 7.115], [2.762, 10.15, 9.203], [0.233, 6.815, 5.861], [1.908, 10.267, 7.833], [6.268, 4.406, 8.319], [8.918, 1.454, 7.632], [4.84, 5.424, 5.712], [2.098, 3.503, 13.59], [10.433, 8.205, 8.11], [2.508, 7.601, 12.617], [6.501, 3.658, 9.716], [7.622, 9.087, 7.389], [9.184, 7.143, 10.193], [4.16, 0.255, 6.262], [5.475, 5.844, 8.286], [9.845, 10.262, 11.771], [4.175, 7.852, 6.868], [10.364, 5.351, 6.499], [8.543, 8.26, 6.336], [1.026, 4.237, 6.642], [3.305, 6.125, 12.557], [4.798, 6.355, 13.02], [4.233, 2.712, 5.118], [7.434, 1.741, 11.398], [5.255, 3.833, 5.733], [9.08, 4.221, 16.499], [6.763, 0.737, 23.892], [6.934, 2.449, 19.834], [6.766, 4.236, 23.902], [1.512, 0.735, 23.892], [0.59, 9.493, 18.132], [2.807, 9.477, 23.523], [8.198, 0.771, 20.093], [7.208, 6.028, 19.909], [9.533, 2.484, 22.133], [5.66, 0.764, 20.269], [8.327, 2.45, 18.287], [2.896, 2.707, 14.796], [9.204, 7.736, 23.944], [6.811, 5.983, 21.94], [4.902, 4.451, 18.174], [5.699, 4.301, 20.1], [6.808, 9.486, 21.935], [1.996, 5.783, 19.682], [0.41, 0.693, 20.224], [3.054, 0.775, 16.608], [5.72, 7.668, 20.35], [6.812, 2.493, 21.938], [9.321, 0.997, 16.416], [9.645, 4.261, 18.508], [1.56, 5.981, 21.94], [2.81, 2.48, 23.526], [6.764, 7.738, 23.893], [7.137, 9.507, 19.89], [8.239, 4.212, 20.025], [8.059, 9.483, 23.519], [4.28, 9.479, 22.133], [0.146, 0.734, 22.419], [8.06, 2.482, 23.523], [6.032, 6.198, 18.256], [8.06, 5.983, 23.525], [2.808, 5.978, 23.528], [0.145, 7.733, 22.419], [3.953, 7.73, 23.95], [4.502, 0.542, 18.259], [3.958, 4.229, 23.952], [5.452, 2.379, 18.264], [5.394, 7.731, 22.422], [0.415, 7.877, 20.238], [4.282, 5.981, 22.139], [9.57, 0.736, 18.558], [1.511, 7.73, 23.895], [0.148, 4.234, 22.423], [3.013, 3.893, 19.366], [1.808, 9.403, 19.797], [9.204, 0.731, 23.944], [9.531, 9.485, 22.127], [9.418, 7.703, 16.447], [3.952, 0.725, 23.946], [1.562, 2.49, 21.939], [5.725, 9.434, 18.514], [0.504, 4.173, 20.24], [3.209, 9.256, 18.267], [4.52, 7.679, 18.662], [5.399, 4.233, 22.426], [2.95, 0.849, 19.606], [1.73, 2.433, 19.833], [0.822, 10.18, 15.198], [4.284, 2.483, 22.139], [1.558, 9.482, 21.936], [9.207, 4.232, 23.946], [5.393, 0.731, 22.42], [0.57, 5.962, 18.338], [9.73, 7.778, 18.511], [1.515, 4.233, 23.901], [8.579, 6.024, 18.333], [9.532, 5.984, 22.136], [6.849, 8.541, 15.074], [8.127, 5.918, 14.03], [9.502, 4.424, 12.957], [7.65, 2.626, 16.104], [8.512, 9.53, 18.254], [3.479, 5.954, 18.145], [7.79, 6.025, 16.217], [6.644, 7.243, 13.189], [8.265, 7.781, 20.048], [2.941, 7.593, 20.043], [0.333, 9.032, 12.228], [6.337, 1.109, 13.784], [8.327, 2.675, 13.86], [4.328, 1.074, 14.555], [5.64, 0.184, 16.304], [0.537, 2.437, 18.127], [2.441, 9.189, 16.203], [1.021, 1.788, 15.876], [6.163, 4.26, 16.53], [9.211, 9.573, 15.417]]}, "structure_after_r2SCAN": {"cell_angstrom": [10.5, 10.5, 29.0], "elements": "O O Si O O Si O Si Si O O O Si O O O O O O O O O O Si O O O O O Si Si O Si Si O O O O Si O O O O Si Si O Si Si Si O O Si Si O Si O O O Si O O O Si O Si O O Si O O O Si O O Hf O O O Hf O Hf O O O O O O Hf O O Hf O O O O O Hf O Hf O Hf O Hf O Hf Hf O Hf Hf Hf O Hf O O Hf O O Hf O Hf O Hf O O O O O O O O Hf Hf O Hf O O O O Hf O Hf O O O O O Gd Ho O O Ho Gd O O O O O Ho O O Ho Ho O Ho", "tags": "10111001000001111011110001100110010111100010001010000010110100100001101012122121121112211211112112221122221222212121212211221221111211122221121211111111111111111111", "positions_angstrom": [[7.199, 8.382, 11.4], [4.267, 9.809, 8.656], [2.114, 1.202, 11.488], [0.843, 3.085, 14.05], [0.478, 1.018, 11.436], [1.011, 0.326, 6.609], [6.202, 9.382, 6.736], [7.837, 1.385, 12.875], [4.406, 6.244, 7.077], [1.91, 1.123, 5.507], [3.037, 5.492, 7.468], [6.726, 3.792, 5.048], [10.164, 8.204, 6.496], [1.168, 6.499, 9.753], [8.926, 0.078, 12.897], [2.666, 10.395, 12.402], [8.737, 3.966, 11.076], [7.624, 4.59, 7.466], [2.283, 9.015, 10.265], [5.051, 7.707, 16.206], [2.682, 2.535, 12.178], [2.743, 1.042, 10.017], [8.337, 10.475, 7.726], [10.288, 6.881, 9.037], [7.386, 8.302, 8.775], [1.918, 4.005, 9.225], [9.15, 9.78, 10.364], [5.408, 3.419, 7.33], [9.9, 5.67, 8.031], [2.04, 8.913, 11.876], [5.745, 8.934, 15.393], [10.489, 1.35, 7.314], [3.357, 1.663, 6.034], [1.771, 5.126, 10.395], [8.288, 2.269, 6.394], [0.907, 4.639, 11.632], [3.239, 5.581, 10.98], [2.737, 5.005, 13.528], [8.185, 8.443, 10.182], [9.252, 4.658, 5.544], [2.946, 2.609, 7.315], [0.332, 9.541, 5.883], [4.502, 9.244, 14.334], [2.288, 4.052, 7.643], [7.985, 3.82, 6.076], [8.599, 2.178, 9.03], [7.87, 2.919, 10.283], [4.647, 9.438, 7.115], [2.778, 10.146, 9.18], [0.233, 6.815, 5.861], [1.908, 10.267, 7.833], [6.268, 4.406, 8.319], [8.918, 1.454, 7.632], [4.84, 5.424, 5.712], [2.344, 3.434, 13.542], [10.433, 8.205, 8.11], [2.579, 7.59, 12.618], [6.516, 3.685, 9.73], [7.622, 9.087, 7.389], [9.194, 7.156, 10.198], [4.16, 0.255, 6.262], [5.475, 5.844, 8.286], [9.976, 10.241, 11.658], [4.175, 7.852, 6.868], [10.364, 5.351, 6.499], [8.543, 8.26, 6.336], [1.026, 4.237, 6.642], [3.389, 6.117, 12.5], [4.879, 6.325, 12.959], [4.233, 2.712, 5.118], [7.446, 1.717, 11.347], [5.255, 3.833, 5.733], [9.306, 3.938, 16.178], [7.15, 0.39, 23.479], [7.286, 2.131, 19.445], [7.153, 3.889, 23.489], [1.898, 0.387, 23.48], [0.976, 9.119, 17.742], [3.194, 9.13, 23.111], [8.531, 0.443, 19.709], [7.553, 5.698, 19.52], [9.92, 2.137, 21.72], [6.007, 0.42, 19.876], [8.663, 2.119, 17.929], [3.208, 2.611, 14.668], [9.591, 7.389, 23.532], [7.198, 5.636, 21.528], [5.214, 4.114, 17.809], [6.048, 3.98, 19.724], [7.194, 9.139, 21.522], [2.328, 5.468, 19.276], [0.755, 0.36, 19.826], [3.271, 0.508, 16.278], [6.078, 7.308, 19.954], [7.199, 2.146, 21.526], [9.612, 0.662, 16.093], [9.967, 3.933, 18.114], [1.946, 5.633, 21.528], [3.196, 2.133, 23.114], [7.15, 7.39, 23.481], [7.525, 9.156, 19.499], [8.576, 3.872, 19.635], [8.446, 9.136, 23.106], [4.666, 9.132, 21.72], [0.532, 0.387, 22.006], [8.447, 2.135, 23.11], [6.381, 5.863, 17.863], [8.447, 5.636, 23.113], [3.195, 5.631, 23.115], [0.532, 7.386, 22.007], [4.34, 7.383, 23.538], [4.872, 0.212, 17.997], [4.344, 3.882, 23.54], [5.794, 2.061, 17.929], [5.781, 7.384, 22.01], [0.797, 7.506, 19.844], [4.669, 5.634, 21.727], [9.893, 0.422, 18.19], [1.898, 7.383, 23.483], [0.535, 3.887, 22.01], [3.343, 3.544, 18.949], [2.169, 9.068, 19.392], [9.591, 0.384, 23.531], [9.918, 9.137, 21.714], [9.698, 7.377, 16.119], [4.339, 0.378, 23.533], [1.949, 2.143, 21.526], [6.099, 9.082, 18.16], [0.86, 3.838, 19.851], [3.601, 8.965, 17.9], [4.875, 7.348, 18.263], [5.786, 3.886, 22.014], [3.273, 0.517, 19.265], [2.062, 2.105, 19.434], [1.105, 9.881, 14.897], [4.671, 2.136, 21.726], [1.945, 9.134, 21.524], [9.594, 3.884, 23.534], [5.78, 0.384, 22.008], [0.916, 5.609, 17.933], [10.086, 7.437, 18.127], [1.902, 3.886, 23.488], [8.945, 5.701, 18.012], [9.919, 5.636, 21.724], [7.182, 8.469, 14.787], [8.296, 5.803, 13.877], [9.701, 4.353, 12.93], [7.876, 2.292, 15.798], [8.893, 9.2, 17.902], [3.824, 5.627, 17.792], [7.997, 5.698, 15.99], [6.811, 7.088, 12.976], [8.626, 7.446, 19.669], [3.291, 7.274, 19.625], [0.421, 9.009, 12.189], [6.58, 1.105, 13.836], [8.598, 2.542, 13.702], [4.529, 0.908, 14.378], [5.842, -0.056, 16.092], [0.846, 2.11, 17.752], [2.737, 8.948, 15.862], [1.272, 1.482, 15.57], [6.431, 3.922, 16.193], [9.518, 9.248, 15.099]]}, "notes_on_the_results": {"known_limit": "Where our DFT code holds a lanthanide's 4f shell in the core, it uses pslibrary's PAW files with an added f projector. That projector was set by agreement with VASP, so a repeat in VASP isn't wholly independent. "}, "run_times": ["melt and quench of 2 cells with the learned potential PET-MAD, 64 runs (164 atoms): 2,476 to 5,236 s each on 4 vCPUs (AMD EPYC, Intel Xeon).", "r²SCAN relaxation in VASP, 128 runs (164 atoms): 1,748 to 6,874 s each on 16 vCPUs (AMD EPYC, Intel Xeon).", "HSE06 single point in VASP, 4 runs (164 atoms): 1,313 to 2,103 s each on 16 vCPUs (AMD EPYC, Intel Xeon)."]}